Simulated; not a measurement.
{"subject": "A step of wet etching: the Si–N bond of Si(OH)₃–NHSiH₃, attacked in water by NH₂OH, by its O, with 3 further water molecules", "context": "The cluster is a free molecule that stands for one site of silicon nitride, with no lattice to hold it. The etchant is met in hydroxylamine strippers. Clusters and etchants are crossed systematically, so this needn't be a workable etch, and one step's rate isn't a film's etch rate.", "cluster_smiles": "O[Si:1](O)(O)[NH:2][SiH3]", "etchant_smiles": "[OH:3]N", "numbered_atoms": "1 is the centre, 2 leaves it, and 3 or an atom like it attacks. Protons on N, O, S and halogens are free to move, so the names are of the starting forms.", "total_charge": 0, "method": {"search": "A learned potential (OrbMol-v2), with a correction for the solvent that we fitted to DFT, searched at random for the complexes, intermediates and saddles, with protons passing directly or by way of the other molecules. It kept only paths on which the named etchant breaks the named bond, though a water may bind the centre too, and which leave the cluster's other bonds whole. So an attack by another of the molecules, on another bond or on a capping group may be faster. Most of that search ran on a quicker network that we taught to copy the potential, which then refined the lowest. All structures are closed shells, so no path by way of radicals, or of the solid's own electrons and holes, was searched.", "structures_and_vibrations": "B3LYP-D4 in PySCF, in a C-PCM continuum of water with SMD's radii (but at least 2 Å for metals), then converged the lowest candidates, followed each saddle downhill to both its ends by relaxations in short steps, and gave the vibrations, by differences of its forces. Its basis is def2-SVP on H to F, and def2-TZVP on heavier atoms without the main groups' f functions, with diffuse functions on N, chalcogens and halogens. Every structure, vibration and energy here is from DFT or beyond. ", "energies": "Final energies are single points by PySCF, in the def2-TZVPD basis with density fitting, in SMD's continuum of water at 25 °C, with SMD18's radii for Br and I and at least 2 Å for each metal. Elements past Kr have def2's scalar-relativistic core potentials, and there is no other relativity, no spin–orbit coupling and no counterpoise correction. The second continuum is C-PCM, with 1.2 times the van der Waals radii (1.32 Å for H, and at least 2.4 Å for metals) and no surface tensions. The values in a vacuum are on the same structures. There most ions with two or more negative charges don't bind their last electrons, which only the basis holds in. CCSD(T) is a composite estimate of its basis limit in a vacuum, with ωB97M-V's solvation energy added: Hartree–Fock in quadruple zeta, MP2's correlation extrapolated from triple and quadruple zeta (both by PySCF), and Psi4's DLPNO-CCSD(T) less its local MP2 in triple zeta, with its normal cut-offs, but for a tight one on pairs and looser ones on triples. The bases are jun-cc-pV(n+d)Z for H, B to F and Al to Cl, cc-pwCVnZ for the d block, and aug-cc-pwCVnZ less its highest diffuse shell for the heavier p block, with core potentials from Cu on. The d block's outer cores and the heavier p block's d shells are correlated, and other cores are frozen. On 14 small reactions of ours, the local approximation was 0.014 eV (0.6% of their mean size) from canonical CCSD(T) on average, and at most 0.04 eV (3%), and bound every complex a little too weakly.", "charges_and_bond_orders": "Charges, Wiberg's bond orders (both in intrinsic atomic orbitals) and frontier levels are ωB97M-V's in SMD. Atoms are numbered by their lines in that point's own structure, and angles are in degrees.", "free_energies": "A free energy adds to each method's energy the zero-point and thermal terms of a rigid rotor and harmonic oscillator, with Grimme's free-rotor entropy for soft modes, at 1 mol/L. Each state is the lowest arrangement that was found for it, with no symmetry number or entropy of conformers, so values are for one bond. Changes of conformer and of hydrogen bonds, the moves of protons away from an intermediate's centre or within the reactants' and products' complexes, and a metal's uptake of water are all taken to be fast.", "barriers_and_rates": "The barrier is the largest rise in free energy along the path, from the separate reactants, their complex, or any intermediate that is reached before that rise's top. B3LYP-D4, with estimated thermal terms, judges which minima off the path are so reached. But where such a minimum seemed deep enough to raise the barrier, and its way in lay within about 30 kJ/mol of that top, ωB97M-V at 25 °C settles it for all methods. Every method's barrier is along the path that is lowest by ωB97M-V, which needn't be its own lowest. Rates are Eyring's, with no tunnelling or recrossing. The continuum is that of pure water at 25 °C at every temperature, which is a rough stand-in for a hot or concentrated bath, and its own entropy is counted in the energy. Bringing molecules together costs a gas's entropy here, so a barrier from the separate reactants probably grows too fast with temperature, by roughly 15 kJ/mol in 100 K, and these rates give no reliable activation energy."}, "known_errors": "These calculations missed their check against measurements, in every method. On 31 measured rates of molecules in water, ωB97M-V's barriers are 13 kJ/mol (17%) off on average, which is over a hundredfold in rate. It orders 49 of 53 clearly different pairs of molecules' rates rightly, but its differences are about as far off as the measured ones are large. Against 19 etch rates of Si, Ge and their compounds, each taken as one site's barrier, it's 27 kJ/mol (30%) off, and orders only 16 of 21 clear pairs rightly, so it doesn't predict selectivities. Its 22 activation energies are 30 kJ/mol (51%) too low on average. No molecule tested an oxidation, fluoride's attack on Si, or any bond of Si or Ge but Si–O, and nothing tested HfO₂, ZrO₂, a low-k film or any III–V compound but AlN. For Si–N bonds, ωB97M-V's barriers are 38 kJ/mol (40%) too low on average against six etch rates of silicon nitride, and they wrongly make it faster than silica in dilute HF. In our own tests, three new searches in place of the one, with an earlier and less thorough way of following them up, moved 102 barriers by 4 kJ/mol (6%) on average, 13 of them by over 10, and by at most 26. Converging and vibrating the structures again in a triple-zeta basis on every atom moved 21 smaller cases' barriers by 1.2 kJ/mol (1.4%) on average, and by at most 4. The forces leave out the grid's response. Adding it, on a finer grid, moved 34 structures' free energies by 0.3 kJ/mol on average (0.4% of a typical barrier), and by at most 3.", "separate_reactants": {"about": "The zero of every level is the cluster alone at 1 mol/L, and the etchant together with its waters at 1 mol/L, each in the continuum.", "cluster": {"centre": "Si2", "centre's_charge": 1.91, "centre's_neighbours": [{"atoms": "Si2–N5", "group": "NH(Si), which leaves", "length_ang": 1.702, "bond_order": 0.78, "charge": -1.22, "hydrogen_bonds_accepted": 0}, {"atoms": "Si2–O1", "group": "OH", "length_ang": 1.643, "bond_order": 0.74, "charge": -0.91, "hydrogen_bonds_accepted": 0, "angle_from_the_leaving_atom": 114}, {"atoms": "Si2–O3", "group": "OH", "length_ang": 1.643, "bond_order": 0.74, "charge": -0.91, "hydrogen_bonds_accepted": 0, "angle_from_the_leaving_atom": 103}, {"atoms": "Si2–O4", "group": "OH", "length_ang": 1.643, "bond_order": 0.74, "charge": -0.91, "hydrogen_bonds_accepted": 0, "angle_from_the_leaving_atom": 115}], "highest_filled_eV": -9.897, "lowest_empty_eV": 0.642}, "etchant_with_its_waters": {"molecules": "H₃NO + 3 H₂O", "highest_filled_eV": -10.059}}, "mechanism": "associative: the centre takes a new group, and the bond breaks afterwards", "lowest_path_found": [{"point": "the reactants' complex", "molecules": "Si₂H₇NO₃ + H₃NO + 3 H₂O", "free_energy_at_25_C_kJ_per_mol": {"ωB97M-V": 13.1, "PBE0-D3(BJ)": 8.6, "r²SCAN-D4": 6.2, "LC-ωPBE-D3(BJ)": 15.7, "ωB97M-V in C-PCM": 12.7}, "energy_without_thermal_terms_by_ωB97M-V_kJ_per_mol": -51.0, "centre": "Si2", "centre's_charge": 1.88, "centre's_neighbours": [{"atoms": "Si2–N5", "group": "NH(Si), which leaves", "length_ang": 1.708, "bond_order": 0.78, "charge": -1.21, "hydrogen_bonds_accepted": 0}, {"atoms": "Si2–O1", "group": "OH", "length_ang": 1.658, "bond_order": 0.71, "charge": -0.91, "hydrogen_bonds_accepted": 1, "angle_from_the_leaving_atom": 116}, {"atoms": "Si2–O3", "group": "OH", "length_ang": 1.633, "bond_order": 0.78, "charge": -0.95, "hydrogen_bonds_accepted": 0, "angle_from_the_leaving_atom": 109}, {"atoms": "Si2–O4", "group": "OH", "length_ang": 1.639, "bond_order": 0.75, "charge": -0.94, "hydrogen_bonds_accepted": 0, "angle_from_the_leaving_atom": 104}]}, {"point": "saddle 1", "what": "Between the two ends of its descents, Si2–O7 forms.", "unstable_mode_per_cm": "156i", "that_mode_mostly_changes": ["Si2–O7"], "free_energy_at_25_C_kJ_per_mol": {"ωB97M-V": 80.9, "PBE0-D3(BJ)": 76.3, "r²SCAN-D4": 68.7, "LC-ωPBE-D3(BJ)": 79.0, "ωB97M-V in C-PCM": 89.5}, "energy_without_thermal_terms_by_ωB97M-V_kJ_per_mol": 8.7, "centre": "Si2", "centre's_charge": 1.81, "centre's_neighbours": [{"atoms": "Si2–N5", "group": "NH₂(Si), which leaves", "length_ang": 1.901, "bond_order": 0.47, "charge": -0.95, "hydrogen_bonds_accepted": 0}, {"atoms": "Si2–O1", "group": "OH", "length_ang": 1.661, "bond_order": 0.71, "charge": -0.92, "hydrogen_bonds_accepted": 0, "angle_from_the_leaving_atom": 93}, {"atoms": "Si2–O3", "group": "O", "length_ang": 1.588, "bond_order": 0.95, "charge": -1.09, "hydrogen_bonds_accepted": 2, "angle_from_the_leaving_atom": 100}, {"atoms": "Si2–O4", "group": "OH", "length_ang": 1.648, "bond_order": 0.74, "charge": -0.93, "hydrogen_bonds_accepted": 0, "angle_from_the_leaving_atom": 94}, {"atoms": "Si2–O7", "group": "O(N)", "length_ang": 2.355, "bond_order": 0.22, "charge": -0.66, "hydrogen_bonds_accepted": 1, "angle_from_the_leaving_atom": 174}]}, {"point": "intermediate 1", "what": "an adduct", "molecules": "Si₂H₁₀N₂O₄ + 3 H₂O", "free_energy_at_25_C_kJ_per_mol": {"ωB97M-V": 54.8, "PBE0-D3(BJ)": 52.3, "r²SCAN-D4": 46.6, "LC-ωPBE-D3(BJ)": 49.6, "ωB97M-V in C-PCM": 68.4}, "energy_without_thermal_terms_by_ωB97M-V_kJ_per_mol": -18.9, "centre": "Si2", "centre's_charge": 1.81, "centre's_neighbours": [{"atoms": "Si2–N5", "group": "NH₂(Si), which leaves", "length_ang": 2.002, "bond_order": 0.39, "charge": -0.93, "hydrogen_bonds_accepted": 0}, {"atoms": "Si2–O1", "group": "OH", "length_ang": 1.672, "bond_order": 0.7, "charge": -0.92, "hydrogen_bonds_accepted": 0, "angle_from_the_leaving_atom": 87}, {"atoms": "Si2–O3", "group": "OH", "length_ang": 1.685, "bond_order": 0.67, "charge": -0.89, "hydrogen_bonds_accepted": 1, "angle_from_the_leaving_atom": 87}, {"atoms": "Si2–O4", "group": "O", "length_ang": 1.608, "bond_order": 0.87, "charge": -1.06, "hydrogen_bonds_accepted": 3, "angle_from_the_leaving_atom": 92}, {"atoms": "Si2–O7", "group": "O(N)", "length_ang": 1.882, "bond_order": 0.46, "charge": -0.64, "hydrogen_bonds_accepted": 0, "angle_from_the_leaving_atom": 174}]}, {"point": "saddle 2", "what": "Between the two ends of its descents, H14 moves from N8 to O4.", "unstable_mode_per_cm": "987i", "that_mode_mostly_changes": ["O4–H14", "N8–H14"], "free_energy_at_25_C_kJ_per_mol": {"ωB97M-V": 55.6, "PBE0-D3(BJ)": 49.8, "r²SCAN-D4": 41.7, "LC-ωPBE-D3(BJ)": 49.2, "ωB97M-V in C-PCM": 63.8}, "energy_without_thermal_terms_by_ωB97M-V_kJ_per_mol": -7.3, "centre": "Si2", "centre's_charge": 1.82, "centre's_neighbours": [{"atoms": "Si2–N5", "group": "NH₂(Si), which leaves", "length_ang": 1.993, "bond_order": 0.41, "charge": -0.93, "hydrogen_bonds_accepted": 0}, {"atoms": "Si2–O1", "group": "OH", "length_ang": 1.67, "bond_order": 0.7, "charge": -0.91, "hydrogen_bonds_accepted": 0, "angle_from_the_leaving_atom": 86}, {"atoms": "Si2–O3", "group": "OH", "length_ang": 1.679, "bond_order": 0.68, "charge": -0.89, "hydrogen_bonds_accepted": 1, "angle_from_the_leaving_atom": 87}, {"atoms": "Si2–O4", "group": "O", "length_ang": 1.639, "bond_order": 0.79, "charge": -0.98, "hydrogen_bonds_accepted": 3, "angle_from_the_leaving_atom": 91}, {"atoms": "Si2–O7", "group": "O(N)", "length_ang": 1.841, "bond_order": 0.51, "charge": -0.66, "hydrogen_bonds_accepted": 0, "angle_from_the_leaving_atom": 178}], "other_changing_bonds": [{"atoms": "O4–H14", "length_ang": 1.273, "bond_order": 0.36}, {"atoms": "N8–H14", "length_ang": 1.234, "bond_order": 0.49}]}, {"point": "intermediate 2", "what": "an adduct", "molecules": "Si₂H₁₀N₂O₄ + 3 H₂O", "free_energy_at_25_C_kJ_per_mol": {"ωB97M-V": 34.2, "PBE0-D3(BJ)": 38.5, "r²SCAN-D4": 29.7, "LC-ωPBE-D3(BJ)": 37.5, "ωB97M-V in C-PCM": 38.7}, "energy_without_thermal_terms_by_ωB97M-V_kJ_per_mol": -40.4, "centre": "Si2", "centre's_charge": 1.85, "centre's_neighbours": [{"atoms": "Si2–N5", "group": "NH₂(Si), which leaves", "length_ang": 2.053, "bond_order": 0.37, "charge": -0.94, "hydrogen_bonds_accepted": 0}, {"atoms": "Si2–O1", "group": "OH", "length_ang": 1.672, "bond_order": 0.7, "charge": -0.92, "hydrogen_bonds_accepted": 0, "angle_from_the_leaving_atom": 84}, {"atoms": "Si2–O3", "group": "OH", "length_ang": 1.658, "bond_order": 0.73, "charge": -0.93, "hydrogen_bonds_accepted": 0, "angle_from_the_leaving_atom": 90}, {"atoms": "Si2–O4", "group": "OH", "length_ang": 1.684, "bond_order": 0.66, "charge": -0.88, "hydrogen_bonds_accepted": 1, "angle_from_the_leaving_atom": 84}, {"atoms": "Si2–O7", "group": "O(N)", "length_ang": 1.743, "bond_order": 0.58, "charge": -0.68, "hydrogen_bonds_accepted": 0, "angle_from_the_leaving_atom": 173}]}, {"point": "saddle 3", "what": "Between the two ends of its descents, Si2–N5 breaks.", "unstable_mode_per_cm": "154i", "that_mode_mostly_changes": ["Si2–N5"], "free_energy_at_25_C_kJ_per_mol": {"ωB97M-V": 36.5, "PBE0-D3(BJ)": 42.9, "r²SCAN-D4": 32.9, "LC-ωPBE-D3(BJ)": 44.2, "ωB97M-V in C-PCM": 38.9}, "energy_without_thermal_terms_by_ωB97M-V_kJ_per_mol": -31.0, "centre": "Si2", "centre's_charge": 1.89, "centre's_neighbours": [{"atoms": "Si2–N5", "group": "NH₂(Si), which leaves", "length_ang": 2.48, "bond_order": 0.18, "charge": -0.98, "hydrogen_bonds_accepted": 0}, {"atoms": "Si2–O1", "group": "OH", "length_ang": 1.651, "bond_order": 0.73, "charge": -0.91, "hydrogen_bonds_accepted": 0, "angle_from_the_leaving_atom": 78}, {"atoms": "Si2–O3", "group": "OH", "length_ang": 1.632, "bond_order": 0.78, "charge": -0.93, "hydrogen_bonds_accepted": 0, "angle_from_the_leaving_atom": 83}, {"atoms": "Si2–O4", "group": "OH", "length_ang": 1.66, "bond_order": 0.7, "charge": -0.88, "hydrogen_bonds_accepted": 1, "angle_from_the_leaving_atom": 79}, {"atoms": "Si2–O7", "group": "O(N)", "length_ang": 1.701, "bond_order": 0.63, "charge": -0.67, "hydrogen_bonds_accepted": 0, "angle_from_the_leaving_atom": 174}]}, {"point": "the products' complex", "molecules": "SiH₅NO₄ + SiH₅N + 3 H₂O", "free_energy_at_25_C_kJ_per_mol": {"ωB97M-V": 0.8, "PBE0-D3(BJ)": -2.2, "r²SCAN-D4": -9.2, "LC-ωPBE-D3(BJ)": 3.8, "ωB97M-V in C-PCM": 0.9}, "energy_without_thermal_terms_by_ωB97M-V_kJ_per_mol": -56.4, "centre": "Si2", "centre's_charge": 1.93, "centre's_neighbours": [{"atoms": "Si2–N5", "group": "NH₂(Si), which leaves", "length_ang": 3.724, "bond_order": 0, "charge": -0.99, "hydrogen_bonds_accepted": 1}, {"atoms": "Si2–O1", "group": "OH", "length_ang": 1.626, "bond_order": 0.79, "charge": -0.94, "hydrogen_bonds_accepted": 0}, {"atoms": "Si2–O3", "group": "OH", "length_ang": 1.628, "bond_order": 0.77, "charge": -0.94, "hydrogen_bonds_accepted": 0}, {"atoms": "Si2–O4", "group": "OH", "length_ang": 1.626, "bond_order": 0.76, "charge": -0.91, "hydrogen_bonds_accepted": 1}, {"atoms": "Si2–O7", "group": "O(N)", "length_ang": 1.671, "bond_order": 0.66, "charge": -0.67, "hydrogen_bonds_accepted": 0}]}], "barrier": {"at_25_C_kJ_per_mol": {"ωB97M-V": 80.9, "PBE0-D3(BJ)": 76.3, "r²SCAN-D4": 68.7, "LC-ωPBE-D3(BJ)": 79.0, "ωB97M-V in C-PCM": 89.5}, "range_over_the_methods_kJ_per_mol": 20.8, "that_range_as_percent_of_ωB97M-V's_barrier": 26, "by_ωB97M-V_it_runs": "from the separate reactants to saddle 1", "its_parts_by_ωB97M-V_kJ_per_mol": {"energy_in_a_vacuum": 25.7, "the_continuum": -17.0, "zero_point_energy": 15.4, "thermal_enthalpy": -3.8, "minus_T_times_entropy": 60.7}, "the_same_rise_by_the_structures'_B3LYP-D4_kJ_per_mol": 79.9}, "rates": [{"celsius": 25, "barrier_by_ωB97M-V_kJ_per_mol": 80.9, "log10_of_the_rate_per_second_with_1_mol_per_L_of_etchant": {"ωB97M-V": -1.4, "PBE0-D3(BJ)": -0.6, "r²SCAN-D4": 0.8, "LC-ωPBE-D3(BJ)": -1.0, "ωB97M-V in C-PCM": -2.9}, "log10_of_the_dilute_rate_constant_from_the_separate_reactants_by_ωB97M-V_L_per_mol_s": -1.4}, {"celsius": 80, "barrier_by_ωB97M-V_kJ_per_mol": 92.5, "log10_of_the_rate_per_second_with_1_mol_per_L_of_etchant": {"ωB97M-V": -0.8, "PBE0-D3(BJ)": -0.1, "r²SCAN-D4": 1.0, "LC-ωPBE-D3(BJ)": -0.5, "ωB97M-V in C-PCM": -2.1}}], "net_reaction": {"about": "That bond's reaction with the neutral reagent, between separate molecules in the continuum with no explicit water, each at 1 mol/L but for water, which is pure. Against eight measured equilibria, ωB97M-V's net reactions are 28 kJ/mol (109%) too favourable for the four in which HF replaces a borate's OH, and 6 (47%) off on average for the rest.", "smiles": "NO + O[Si](O)(O)N[SiH3] >> NO[Si](O)(O)O + N[SiH3]", "free_energy_at_25_C_kJ_per_mol": {"ωB97M-V": -23.4, "PBE0-D3(BJ)": -19.6, "r²SCAN-D4": -26.5, "LC-ωPBE-D3(BJ)": -17.9, "CCSD(T)": -23.5, "ωB97M-V in C-PCM": -24.6}, "energy_without_thermal_terms_by_ωB97M-V_kJ_per_mol": -19.0}, "other_saddles_or_held_points": {"about": "These are the structures' own B3LYP-D4 energies, with no thermal terms, above the reactants' complex. None is on the paths above.", "list": [{"between": ["an adduct", "a side reaction's product"], "is_a_saddle": true, "energy_kJ_per_mol": 41.5, "changing_bonds_ang": ["Si–O 2.29", "Si–O 2.53"]}, {"between": ["the products' complex", "an adduct"], "is_a_saddle": true, "energy_kJ_per_mol": 64.1, "changing_bonds_ang": ["Si–N 2.44"]}, {"between": ["an adduct", "an adduct"], "is_a_saddle": true, "energy_kJ_per_mol": 72.1, "changing_bonds_ang": ["O–H 1.50", "Si–O 1.94", "O–H 1.34", "N–H 1.10", "O–H 1.11"]}, {"between": ["the reactants' complex", "an adduct"], "is_a_saddle": true, "energy_kJ_per_mol": 72.3, "changing_bonds_ang": ["Si–O 2.19"]}, {"between": ["an adduct", "an adduct"], "is_a_saddle": true, "energy_kJ_per_mol": 78.6, "changing_bonds_ang": ["Si–O 2.63"]}, {"between": ["intermediate 2", "an adduct"], "is_a_saddle": true, "energy_kJ_per_mol": 82.8, "changing_bonds_ang": ["N–H 1.25", "O–H 1.28"]}, {"between": ["the reactants' complex", "intermediate 2"], "is_a_saddle": true, "energy_kJ_per_mol": 85.1, "changing_bonds_ang": ["Si–O 2.75", "O–H 1.08", "N–H 1.46"]}]}, "starts_in_the_search": 10080, "series": ["Si–NHSiH₃, with NH₂ or OH on the centre, in which what changes is the number of OH groups on the centre", "Si–NHSiH₃, with OH or F on the centre, in which what changes is the number of F groups on the centre", "Si(OH)–NHSiH₃, with OH or NHSiH₃ on the centre, in which what changes is the number of NHSiH₃ groups on the centre", "Si(OH)₃ bound to N, in which what changes is the group that leaves", "Si(OH)₃ bound to SiH₃ through a bridge, in which what changes is the bridge", "Si(OH)₃–NHSiH₃ with each etchant"], "structures_ang": {"the separate cluster": ["O 0.000 -0.064 -2.437", "Si -0.489 0.270 -0.905", "O 0.130 1.678 -0.326", "O -2.114 0.338 -1.137", "N 0.019 -0.865 0.258", "Si 0.918 -0.615 1.723", "H 0.947 -0.204 -2.588", "H -0.049 2.507 -0.793", "H -2.675 0.465 -0.358", "H -0.240 -1.836 0.075", "H 2.266 -0.049 1.460", "H 1.068 -1.937 2.377", "H 0.219 0.311 2.650"], "the reactants' complex": ["O -1.197 0.170 0.133", "Si -0.014 0.851 1.074", "O 0.160 2.362 0.478", "O 1.324 -0.093 1.001", "N -0.369 0.959 2.741", "Si 0.152 -0.080 4.026", "O -1.154 1.115 -2.402", "N -0.569 2.397 -2.157", "O -1.079 -2.509 -0.070", "O 1.414 -1.881 -1.044", "O 0.824 -0.580 -3.342", "H -1.248 -0.824 0.114", "H -0.075 2.478 -0.494", "H 1.424 -0.723 0.244", "H -0.152 -2.474 -0.407", "H -0.036 -1.510 3.671", "H -0.661 0.239 5.225", "H 1.587 0.104 4.371", "H -0.985 1.724 3.021", "H -1.261 3.088 -2.466", "H 0.220 2.470 -2.807", "H -1.255 0.715 -1.499", "H -1.021 -2.957 0.788", "H 1.245 -1.449 -1.923", "H 2.188 -2.452 -1.164", "H 0.080 0.012 -3.077", "H 0.457 -1.151 -4.034"], "saddle 1": ["O 2.357 -0.472 -0.035", "Si 0.769 0.014 -0.002", "O -0.391 -0.938 -0.520", "O 0.549 1.643 0.126", "N 0.610 -0.275 1.870", "Si 0.388 -1.993 2.394", "O 1.220 0.369 -2.286", "N 0.294 -0.428 -2.952", "O -1.959 0.819 2.575", "O -2.822 -0.391 0.286", "O 0.626 2.914 -2.357", "H 2.704 -0.469 -0.941", "H -0.272 -0.883 -2.170", "H 0.558 2.186 -0.693", "H 1.407 0.155 2.356", "H 1.285 -2.849 1.594", "H 0.746 -2.055 3.827", "H -1.031 -2.331 2.192", "H -0.231 0.257 2.191", "H -0.320 0.129 -3.564", "H 0.758 -1.142 -3.530", "H -2.368 0.422 1.762", "H -2.042 1.777 2.458", "H -1.899 -0.640 -0.043", "H -3.262 -1.232 0.478", "H 1.418 3.449 -2.514", "H 0.910 1.964 -2.504"], "intermediate 1": ["O -1.636 1.833 -0.265", "Si -0.194 0.991 -0.352", "O 0.721 1.268 -1.740", "O 0.264 -0.106 0.731", "N -1.195 -0.368 -1.428", "Si -2.156 -1.530 -0.447", "O 0.671 2.406 0.538", "N 1.509 1.967 1.556", "O 1.742 -2.151 0.029", "O 2.138 -1.076 -2.524", "O -0.906 -0.377 3.109", "H -1.592 2.620 0.297", "H 1.366 1.982 -1.633", "H 1.323 0.926 1.628", "H -1.783 0.115 -2.117", "H -1.255 -2.608 0.000", "H -2.775 -0.811 0.681", "H -3.211 -2.085 -1.326", "H -0.505 -0.886 -1.986", "H 2.498 2.147 1.327", "H 1.282 2.441 2.441", "H 1.164 -2.928 0.022", "H 1.149 -1.388 0.317", "H 1.706 -0.213 -2.356", "H 2.043 -1.544 -1.663", "H -0.506 -0.276 2.199", "H -1.862 -0.349 2.959"], "saddle 2": ["O -1.608 1.614 -0.630", "Si -0.161 0.968 -0.103", "O 1.126 1.044 -1.178", "O -0.021 0.151 1.311", "N -0.713 -0.699 -1.047", "Si -1.452 -0.553 -2.683", "O 0.330 2.543 0.715", "N 0.598 2.324 2.081", "O 1.666 -1.948 1.368", "O -2.041 -1.585 1.716", "O 2.730 -1.305 -1.158", "H -1.764 2.524 -0.338", "H 1.705 1.806 -1.025", "H 0.340 1.117 2.057", "H 0.108 -1.315 -1.077", "H -2.899 -0.331 -2.501", "H -0.807 0.555 -3.410", "H -1.216 -1.831 -3.393", "H -1.369 -1.179 -0.413", "H 1.572 2.575 2.285", "H -0.022 2.912 2.650", "H 1.109 -2.740 1.354", "H 1.026 -1.185 1.378", "H -1.281 -0.947 1.676", "H -1.633 -2.441 1.912", "H 2.261 -0.452 -1.266", "H 2.417 -1.621 -0.281"], "intermediate 2": ["O -2.275 1.610 -0.481", "Si -0.821 0.917 -0.030", "O 0.581 1.313 -0.821", "O -0.789 -0.449 0.954", "N -1.274 -0.434 -1.509", "Si -2.424 -1.743 -1.082", "O -0.645 2.100 1.238", "N 0.572 2.078 1.988", "O 1.603 -1.913 0.571", "O 2.703 0.294 1.794", "O 1.619 -0.998 -1.994", "H -2.507 2.390 0.046", "H 1.011 0.615 -1.360", "H 1.028 2.976 1.796", "H -1.631 0.120 -2.295", "H -3.066 -2.209 -2.334", "H -1.653 -2.847 -0.479", "H -3.454 -1.217 -0.167", "H -0.398 -0.848 -1.859", "H 0.284 2.129 2.970", "H 3.338 0.739 1.213", "H 2.105 -1.186 1.017", "H 0.677 -1.611 0.685", "H 1.902 0.898 1.805", "H -0.716 -0.261 1.902", "H 2.468 -1.036 -2.457", "H 1.761 -1.426 -1.109"], "saddle 3": ["O -2.218 1.656 -0.436", "Si -0.774 1.057 0.095", "O 0.550 1.293 -0.829", "O -0.809 -0.362 0.956", "N -1.377 -0.558 -1.688", "Si -2.427 -1.860 -1.160", "O -0.543 2.223 1.312", "N 0.689 2.159 2.043", "O 1.514 -1.911 0.550", "O 2.722 0.236 1.800", "O 1.666 -0.927 -1.987", "H -2.520 2.447 0.039", "H 0.949 0.539 -1.327", "H 1.152 3.056 1.864", "H -1.802 0.068 -2.376", "H -3.096 -2.533 -2.307", "H -1.605 -2.862 -0.448", "H -3.483 -1.315 -0.277", "H -0.498 -0.891 -2.093", "H 0.412 2.189 3.029", "H 3.388 0.641 1.225", "H 2.044 -1.215 1.010", "H 0.601 -1.572 0.659", "H 1.971 0.894 1.825", "H -0.813 -0.251 1.920", "H 2.580 -0.815 -2.290", "H 1.728 -1.387 -1.109"], "the products' complex": ["O -1.768 0.782 -1.415", "Si -0.473 -0.019 -0.846", "O -0.180 -1.300 -1.808", "O 0.828 0.953 -0.776", "N 3.090 -0.118 0.233", "Si 2.761 -1.448 1.329", "O -0.712 -0.490 0.739", "N -1.721 -1.489 0.977", "O 0.377 3.522 0.151", "O -2.315 3.104 -0.176", "O -2.142 -3.104 -1.268", "H -2.043 1.618 -0.947", "H -0.852 -2.027 -1.792", "H 0.632 2.637 -0.203", "H 3.579 0.672 0.662", "H 3.991 -2.121 1.825", "H 2.018 -0.899 2.484", "H 1.940 -2.439 0.598", "H 3.615 -0.378 -0.606", "H -1.318 -2.078 1.712", "H -2.498 -0.987 1.419", "H 0.742 4.161 -0.480", "H -1.377 3.366 0.006", "H -2.725 3.004 0.697", "H 1.689 0.565 -0.395", "H -2.985 -2.901 -1.702", "H -2.151 -2.585 -0.418"]}, "run_times": ["search by a learned potential (OrbMol-v2) plus a model of solvation (27 atoms): 1,042 s on 32 vCPUs (Intel Xeon).", "convergence of saddles, with the descents to their ends, by B3LYP-D4 in C-PCM water, in PySCF, 11 runs (27 atoms): 249 to 804 s each on 8 vCPUs (AMD EPYC, Intel Xeon).", "relaxation of the lowest candidates by B3LYP-D4 in C-PCM water, in PySCF, 4 runs (27 atoms): 433 to 509 s each on 8 vCPUs (AMD EPYC, Intel Xeon).", "vibrations by B3LYP-D4 in C-PCM water, in PySCF, 7 runs (27 atoms): 643 to 1,384 s each on 16 vCPUs (AMD EPYC).", "def2-TZVPD single points in PySCF, in four functionals in SMD water, and in ωB97M-V also in C-PCM and a vacuum, 17 runs (5 to 27 atoms): 28 to 1,208 s each on 4 vCPUs (AMD EPYC, Intel Xeon).", "search by a learned potential (OrbMol-v2) plus a model of solvation, 3 runs (11 to 14 atoms): 87 to 363 s each on 16 vCPUs (AMD EPYC).", "relaxation of the lowest candidates by B3LYP-D4 in C-PCM water, in PySCF, 5 runs (5 to 14 atoms): 19 to 172 s each on 4 vCPUs (AMD EPYC).", "vibrations by B3LYP-D4 in C-PCM water, in PySCF, 5 runs (5 to 14 atoms): 15 to 272 s each on 4 vCPUs (AMD EPYC, Intel Xeon).", "search by a learned potential (OrbMol-v2) plus a model of solvation, 2 runs (5 to 7 atoms): 22 to 72 s each on 4 vCPUs (AMD EPYC)."]}